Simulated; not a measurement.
{"series": "On surfaces of ZrF₄, a metal atom takes 1 CH₃ in exchange for the surface's halide", "what_changes": "the face or the site", "about": "These values are gathered from the members' own records, and the series may have further members that aren't given here. A pair of members is compared in the methods that have both. The methods disagree on it if two put it in opposite orders, each by more than any stated margin, and it's otherwise too close to tell if one is within that margin. Signs are counted likewise. A percentage is null where the mean size is within the margin. Agreement between methods doesn't show that they're right.", "quantities": [{"quantity": "the energy to take up the last ligand from its acid, in eV", "methods_and_checks": ["A model of a step in thermal atomic layer etching. Materials and reagents are varied systematically, so this pair needn't be a known or workable etch. Each value is the energy of its equation's right side less the left, so a large positive one is a very unfavourable step. What isn't in square brackets is a gas. Each gas is the one written molecule, though some would condense or form dimers, as those of Al and Ga do strongly. Plane-wave PAW DFT, with no zero-point terms. Learned potentials proposed the structures, r²SCAN+rVV10 converged them, and any other method is a single point on those. RPBE has no dispersion term, so can put a state that dispersion binds, as it does a large adsorbed molecule, far too high. This sort missed our check against the temperatures at which chlorosilanes and TiCl₄ begin to etch fluoride powders, which tests only an order. Over 17 cases, the energy of an atom's whole removal from one flat face in r²SCAN+rVV10 put 28 of 38 like pairs (74%) in the measured order, where the mark was 75% and chance gives 50%. Those cases rest on seven slabs, and no other ligand or sort of surface was tested. With two or more ligands on the atom, one search alone can miss a far lower form. "], "members": [{"member": "amorphous ZrF₄", "note": "[surface] + CH₄ → [Zr with 1 CH₃] + HF. Its own record lists a doubt.", "r²SCAN+rVV10": 2.51, "HSE06-D3(BJ)": 2.35, "rev-vdW-DF2": 2.46, "RPBE": 2.45, "ωB97M-V": 2.43}, {"member": "β-ZrF₄(-111)", "note": "[surface] + CH₄ → [Zr with 1 CH₃] + HF.", "r²SCAN+rVV10": 2.5, "HSE06-D3(BJ)": 2.38, "rev-vdW-DF2": 2.47, "RPBE": 2.54, "ωB97M-V": 2.45}, {"member": "β-ZrF₄(100)", "note": "[surface] + CH₄ → [Zr with 1 CH₃] + HF.", "r²SCAN+rVV10": 2.42, "HSE06-D3(BJ)": 2.26, "rev-vdW-DF2": 2.39, "RPBE": 2.5, "ωB97M-V": 2.36}, {"member": "β-ZrF₄(100) with one added ZrF₄ unit", "note": "[surface] + CH₄ → [Zr with 1 CH₃] + HF. It starts from a rebuilt surface, 0.06 eV below the prepared one in r²SCAN+rVV10, in which the Zr atom has 6 F as neighbours. HSE06-D3(BJ), rev-vdW-DF2 and above all RPBE put the prepared surface below the rebuilt one, which shifts their values wherever only one side is rebuilt.", "r²SCAN+rVV10": 2.47, "HSE06-D3(BJ)": 2.14, "rev-vdW-DF2": 2.24, "ωB97M-V": 2.45}]}, {"quantity": "the energy for the atom to leave with its ligands, in eV", "methods_and_checks": ["A model of a step in thermal atomic layer etching. Materials and reagents are varied systematically, so this pair needn't be a known or workable etch. Each value is the energy of its equation's right side less the left, so a large positive one is a very unfavourable step. What isn't in square brackets is a gas. Each gas is the one written molecule, though some would condense or form dimers, as those of Al and Ga do strongly. Plane-wave PAW DFT, with no zero-point terms. Learned potentials proposed the structures, r²SCAN+rVV10 converged them, and any other method is a single point on those. RPBE has no dispersion term, so can put a state that dispersion binds, as it does a large adsorbed molecule, far too high. This sort missed our check against the temperatures at which chlorosilanes and TiCl₄ begin to etch fluoride powders, which tests only an order. Over 17 cases, the energy of an atom's whole removal from one flat face in r²SCAN+rVV10 put 28 of 38 like pairs (74%) in the measured order, where the mark was 75% and chance gives 50%. Those cases rest on seven slabs, and no other ligand or sort of surface was tested. With two or more ligands on the atom, one search alone can miss a far lower form. "], "members": [{"member": "amorphous ZrF₄", "note": "[Zr with 1 CH₃] → [vacancy] + ZrF₃(CH₃). Its own record lists a doubt.", "r²SCAN+rVV10": 2.85, "HSE06-D3(BJ)": 2.64, "rev-vdW-DF2": 2.27, "ωB97M-V": 2.87}, {"member": "β-ZrF₄(-111)", "note": "[Zr with 1 CH₃] → [vacancy] + ZrF₃(CH₃).", "r²SCAN+rVV10": 2.63, "HSE06-D3(BJ)": 2.3, "rev-vdW-DF2": 1.89, "RPBE": 0.31, "ωB97M-V": 2.63}, {"member": "β-ZrF₄(100)", "note": "[Zr with 1 CH₃] → [vacancy] + ZrF₃(CH₃).", "r²SCAN+rVV10": 3.42, "HSE06-D3(BJ)": 3.1, "rev-vdW-DF2": 2.5, "RPBE": 0.47, "ωB97M-V": 3.46}, {"member": "β-ZrF₄(100) with one added ZrF₄ unit", "note": "[Zr with 1 CH₃] → [vacancy] + ZrF₃(CH₃). It starts from a rebuilt surface, 0.06 eV below the prepared one in r²SCAN+rVV10, in which the Zr atom has 6 F as neighbours. HSE06-D3(BJ), rev-vdW-DF2 and above all RPBE put the prepared surface below the rebuilt one, which shifts their values wherever only one side is rebuilt.", "r²SCAN+rVV10": 2.01, "HSE06-D3(BJ)": 1.65, "rev-vdW-DF2": 1.3, "RPBE": -0.28, "ωB97M-V": 1.99}]}, {"quantity": "the energy of the whole removal from this site, in eV", "methods_and_checks": ["A model of a step in thermal atomic layer etching. Materials and reagents are varied systematically, so this pair needn't be a known or workable etch. Each value is the energy of its equation's right side less the left, so a large positive one is a very unfavourable step. What isn't in square brackets is a gas. Each gas is the one written molecule, though some would condense or form dimers, as those of Al and Ga do strongly. Plane-wave PAW DFT, with no zero-point terms. Learned potentials proposed the structures, r²SCAN+rVV10 converged them, and any other method is a single point on those. RPBE has no dispersion term, so can put a state that dispersion binds, as it does a large adsorbed molecule, far too high. This sort missed our check against the temperatures at which chlorosilanes and TiCl₄ begin to etch fluoride powders, which tests only an order. Over 17 cases, the energy of an atom's whole removal from one flat face in r²SCAN+rVV10 put 28 of 38 like pairs (74%) in the measured order, where the mark was 75% and chance gives 50%. Those cases rest on seven slabs, and no other ligand or sort of surface was tested. With two or more ligands on the atom, one search alone can miss a far lower form. "], "members": [{"member": "amorphous ZrF₄", "note": "[surface] + CH₄ → [vacancy] + ZrF₃(CH₃) + HF. Its own record lists a doubt.", "r²SCAN+rVV10": 5.36, "HSE06-D3(BJ)": 4.99, "rev-vdW-DF2": 4.72, "ωB97M-V": 5.3}, {"member": "β-ZrF₄(-111)", "note": "[surface] + CH₄ → [vacancy] + ZrF₃(CH₃) + HF.", "r²SCAN+rVV10": 5.13, "HSE06-D3(BJ)": 4.68, "rev-vdW-DF2": 4.35, "RPBE": 2.84, "ωB97M-V": 5.07}, {"member": "β-ZrF₄(100)", "note": "[surface] + CH₄ → [vacancy] + ZrF₃(CH₃) + HF.", "r²SCAN+rVV10": 5.84, "HSE06-D3(BJ)": 5.36, "rev-vdW-DF2": 4.9, "RPBE": 2.97, "ωB97M-V": 5.82}, {"member": "β-ZrF₄(100) with one added ZrF₄ unit", "note": "[surface] + CH₄ → [vacancy] + ZrF₃(CH₃) + HF. It starts from a rebuilt surface, 0.06 eV below the prepared one in r²SCAN+rVV10, in which the Zr atom has 6 F as neighbours. HSE06-D3(BJ), rev-vdW-DF2 and above all RPBE put the prepared surface below the rebuilt one, which shifts their values wherever only one side is rebuilt.", "r²SCAN+rVV10": 4.49, "HSE06-D3(BJ)": 3.8, "rev-vdW-DF2": 3.54, "ωB97M-V": 4.45}]}, {"quantity": "the energy to take up the last ligand from another reagent, in eV", "methods_and_checks": ["A model of a step in thermal atomic layer etching. Materials and reagents are varied systematically, so this pair needn't be a known or workable etch. Each value is the energy of its equation's right side less the left, so a large positive one is a very unfavourable step. What isn't in square brackets is a gas. Each gas is the one written molecule, though some would condense or form dimers, as those of Al and Ga do strongly. Plane-wave PAW DFT, with no zero-point terms. Learned potentials proposed the structures, r²SCAN+rVV10 converged them, and any other method is a single point on those. RPBE has no dispersion term, so can put a state that dispersion binds, as it does a large adsorbed molecule, far too high. This sort missed our check against the temperatures at which chlorosilanes and TiCl₄ begin to etch fluoride powders, which tests only an order. Over 17 cases, the energy of an atom's whole removal from one flat face in r²SCAN+rVV10 put 28 of 38 like pairs (74%) in the measured order, where the mark was 75% and chance gives 50%. Those cases rest on seven slabs, and no other ligand or sort of surface was tested. With two or more ligands on the atom, one search alone can miss a far lower form. "], "members": [{"member": "amorphous ZrF₄", "note": "[surface] + Al(CH₃)₃ → [Zr with 1 CH₃] + AlF(CH₃)₂. Its own record lists a doubt.", "r²SCAN+rVV10": 0.34, "HSE06-D3(BJ)": 0.31, "rev-vdW-DF2": 0.35, "ωB97M-V": 0.32}, {"member": "β-ZrF₄(-111)", "note": "[surface] + Al(CH₃)₃ → [Zr with 1 CH₃] + AlF(CH₃)₂.", "HSE06-D3(BJ)": 0.34, "rev-vdW-DF2": 0.36, "RPBE": 0.48}, {"member": "β-ZrF₄(100)", "note": "[surface] + Al(CH₃)₃ → [Zr with 1 CH₃] + AlF(CH₃)₂.", "r²SCAN+rVV10": 0.25, "HSE06-D3(BJ)": 0.22, "rev-vdW-DF2": 0.29, "RPBE": 0.44, "ωB97M-V": 0.24}, {"member": "β-ZrF₄(100) with one added ZrF₄ unit", "note": "[surface] + Al(CH₃)₃ → [Zr with 1 CH₃] + AlF(CH₃)₂. It starts from a rebuilt surface, 0.06 eV below the prepared one in r²SCAN+rVV10, in which the Zr atom has 6 F as neighbours. HSE06-D3(BJ), rev-vdW-DF2 and above all RPBE put the prepared surface below the rebuilt one, which shifts their values wherever only one side is rebuilt.", "r²SCAN+rVV10": 0.3, "ωB97M-V": 0.34}]}, {"quantity": "the energy of the whole removal from this site by that reagent, in eV", "methods_and_checks": ["A model of a step in thermal atomic layer etching. Materials and reagents are varied systematically, so this pair needn't be a known or workable etch. Each value is the energy of its equation's right side less the left, so a large positive one is a very unfavourable step. What isn't in square brackets is a gas. Each gas is the one written molecule, though some would condense or form dimers, as those of Al and Ga do strongly. Plane-wave PAW DFT, with no zero-point terms. Learned potentials proposed the structures, r²SCAN+rVV10 converged them, and any other method is a single point on those. RPBE has no dispersion term, so can put a state that dispersion binds, as it does a large adsorbed molecule, far too high. This sort missed our check against the temperatures at which chlorosilanes and TiCl₄ begin to etch fluoride powders, which tests only an order. Over 17 cases, the energy of an atom's whole removal from one flat face in r²SCAN+rVV10 put 28 of 38 like pairs (74%) in the measured order, where the mark was 75% and chance gives 50%. Those cases rest on seven slabs, and no other ligand or sort of surface was tested. With two or more ligands on the atom, one search alone can miss a far lower form. "], "members": [{"member": "amorphous ZrF₄", "note": "[surface] + Al(CH₃)₃ → [vacancy] + ZrF₃(CH₃) + AlF(CH₃)₂. Its own record lists a doubt.", "r²SCAN+rVV10": 3.19, "HSE06-D3(BJ)": 2.95, "rev-vdW-DF2": 2.62, "ωB97M-V": 3.19}, {"member": "β-ZrF₄(-111)", "note": "[surface] + Al(CH₃)₃ → [vacancy] + ZrF₃(CH₃) + AlF(CH₃)₂.", "r²SCAN+rVV10": 2.96, "HSE06-D3(BJ)": 2.64, "rev-vdW-DF2": 2.25, "RPBE": 0.78, "ωB97M-V": 2.96}, {"member": "β-ZrF₄(100)", "note": "[surface] + Al(CH₃)₃ → [vacancy] + ZrF₃(CH₃) + AlF(CH₃)₂.", "r²SCAN+rVV10": 3.67, "HSE06-D3(BJ)": 3.32, "rev-vdW-DF2": 2.79, "RPBE": 0.91, "ωB97M-V": 3.71}, {"member": "β-ZrF₄(100) with one added ZrF₄ unit", "note": "[surface] + Al(CH₃)₃ → [vacancy] + ZrF₃(CH₃) + AlF(CH₃)₂. It starts from a rebuilt surface, 0.06 eV below the prepared one in r²SCAN+rVV10, in which the Zr atom has 6 F as neighbours. HSE06-D3(BJ), rev-vdW-DF2 and above all RPBE put the prepared surface below the rebuilt one, which shifts their values wherever only one side is rebuilt.", "r²SCAN+rVV10": 2.31, "HSE06-D3(BJ)": 1.76, "rev-vdW-DF2": 1.44, "ωB97M-V": 2.33}]}]}